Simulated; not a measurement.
{"formula": "TlCO3", "space_group": "R-3", "property": "spin–orbit splittings at the band edges", "method": {"name": "r²SCAN with spin–orbit coupling", "program": "dft", "known_error": "In our tests on 11 semiconductors with no atom heavier than tellurium, r²SCAN's split-off energies were typically 5% under the measured ones (in Carrier and Wei, arXiv:cond-mat/0403409), while its gaps are usually too narrow, and its spin splittings have had only one test against measurement (Sakano et al., arXiv:1205.3005)."}, "notes": ["The bands, and so the gap, were made self-consistent with spin–orbit coupling, with no atom moved.", "The crystal has an inversion, which with time reversal keeps every level twofold, so no band's spins are split.", "Coordinates of k are in the reciprocal axes of the conventional cell.", "The remaining notes are on the crystal's structure and ground state.", "The gap in r²SCAN is typically 20 to 30% too narrow, by our tests."], "values": {"r²SCAN_gap_without_the_coupling_eV": 2.16, "r²SCAN_gap_with_the_coupling_eV": 2.16, "valence_top_at": "zone-boundary point k = (0, 0.5, 1)", "conduction_bottom_at": "zone-boundary point k = (0, 0, 1.5)", "valence_spin_splitting_meV": 0, "valence_spin_splitting_coefficient_α_eV_Å": 0, "conduction_spin_splitting_meV": 0, "conduction_spin_splitting_coefficient_α_eV_Å": 0}, "structure": {"cell": {"a": 5.027, "c": 20.104}, "sites": [["Tl", "3a", 0, 0, 0], ["Tl", "3b", 0, 0, 0.5], ["C", "6c", 0, 0, 0.2288], ["O", "18f", 0.0092, 0.2603, 0.2303]], "relaxed_in": "r²SCAN", "starting_structure": "a guess, made by putting other elements into another crystal's structure, and relaxing or resizing it with learned potentials"}, "ground_state": {"method": "r²SCAN", "program": "dft", "energy_above_hull_meV_per_atom": 0, "magnetic_order": "none"}, "notes_on_the_results": {"notes": ["Without the coupling, neither edge is a threefold level that lies clear of the other bands, so no split-off energy is given."]}, "run_times": {"this_property": ["r²SCAN+SOC single point with band energies (10 atoms, 81 k-points, with a search for the band edges over many further k-points): 16 s on 16 vCPUs (Intel Xeon)."]}}